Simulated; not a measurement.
{"formula": "Zr2AlSi", "space_group": "Pmmn", "property": "Bader charges", "method": {"name": "r²SCAN, with Bader's analysis of the density", "program": "our DFT code", "known_error": "In our tests on over 100 crystals, our DFT code's and VASP's mean charges of an element differed by 0.01 e in the median, and by about 0.3 e at most, in perchlorates, where our DFT code's match a calculation with all the electrons."}, "notes": ["Sites are numbered by element in the order of the structure's list, and are given only where an element's atoms differ by 0.05 e or more.", "A Bader charge is not an oxidation state: in a salt it's usually smaller, and in an alloy it also counts how the atoms share the space.", "Our own script averages the atoms' charges, and gives any maximum of the density on a bond between two like atoms of a non-metal or metalloid to those atoms.", "Electrons between the atoms, as in an electride, count as an atom's unless the density has a maximum there."], "structure": {"origin_choice": 2, "cell": {"a": 3.838, "b": 3.846, "c": 10.181}, "sites": [["Zr", "2a", 0.25, 0.25, 0.1083], ["Zr", "2b", 0.25, 0.75, 0.3977], ["Al", "2a", 0.25, 0.25, 0.8274], ["Si", "2b", 0.25, 0.75, 0.671]], "relaxed_in": "r²SCAN", "starting_structure": "a calculated one from the Alexandria database"}, "values": {"mean_charges_e": {"Zr": 1.23, "Al": -0.12, "Si": -2.35}, "charges_of_unlike_sites_e": {"Zr1": 1.13, "Zr2": 1.34}, "mean_basin_volumes_Å3": {"Zr": 16.4, "Al": 16.6, "Si": 25.7}}, "ground_state": {"method": "r²SCAN", "program": "our DFT code", "energy_above_hull_meV_per_atom": 27, "magnetic_order": "none"}, "run_times": {"this_property": ["Our DFT code, r²SCAN single point with Bader charges (8 atoms, 616 k-points): 28 s on 4 vCPUs (Intel Xeon)."]}}